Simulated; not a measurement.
{"reaction": "SiMe2(NH2)2 → SiMe(NH2)2 + Me", "what": "Loss of Me from diaminodimethylsilane as a radical, in the gas", "ligands": {"Me": "methyl", "NH2": "amido"}, "about": "Each species is calculated as one uncharged molecule in vacuum, in its lowest form found, whatever its form in a real solid, liquid or vapour. Molecules are chosen to fill series, and some have never been made.", "series": ["Loss of Me from MMe2(NH2)2 as a radical, in the gas", "Loss of X from Si(NH2)2X2 as a radical, in the gas", "Loss of Me from SiMe2Z2 as a radical, in the gas", "Loss of Me from SiMeₙ(NH2)₄₋ₙ as a radical, in the gas"], "method": {"program": "The DFT code, in Gaussian basis sets, with all electrons and scalar relativity (X2C).", "structures": "Shapes, conformers and spins were searched with the learned potential OrbMol-v2. The lowest few of each spin were then relaxed in PBE0-D3(BJ), which also gave the harmonic vibrations. That used x2c-TZVPPall on C and H, and the energies' basis on other atoms.", "energies": "Single points on those structures, each with a search for lower electronic states, in x2c-TZVPPall (quadruple zeta from K on) with added diffuse functions, and with no counterpoise correction. Open shells are unrestricted, and so is a singlet where that lowers it. Each species has the spin that is lowest in ωB97M-V, which is the main method. ωB97M(2) is a double hybrid.", "CCSD(T)": "On restricted Hartree–Fock orbitals, in x2c-TZVPPall, plus MP2's change on going to x2c-QZVPPall with added diffuse functions. Hf to Hg instead have cc-pwCVTZ-PP and cc-pwCVQZ-PP, with core potentials. The valence is correlated, with any shells just under it, and the rest is frozen. It isn't extrapolated to a complete basis.", "thermal_terms": "An ideal gas at 1 bar, of rigid rotors with PBE0-D3(BJ)'s unscaled harmonic vibrations. The entropy of modes under about 100 cm⁻¹ is damped by Grimme's formula. Only one conformer counts, so entropies and free energies of floppy molecules are rough. All the methods share these terms, and the spin–orbit shift.", "charges_and_bond_orders": "Intrinsic charges and spin populations come from the DFT code's own form of intrinsic atomic orbitals, and bond orders are Wiberg–Mayer indices in similar orbitals.", "spin_orbit_coupling": "Only degenerate radicals' first-order lowering is counted, from their PBE0 orbitals, or for a free atom from the DFT code's built-in PBE atom."}, "check_against_measurements": "On 36 measured main-group bond enthalpies (nearly all to H, halogens or alkyls, and none of them to Ga or In), ωB97M-V is off by a mean of 10 kJ/mol (3.1%), and passes the marks that were set beforehand. Its changes between like molecules are 18% off, and 40 of the 40 clear ones have the right sign. The other methods' mean errors are PBE0-D3(BJ) 4.7% on 39, r²SCAN-D4 5.4% on 39, ωB97M(2) 3.3%, CCSD(T) 3.3% on 38. Cases that the two ωB97M functionals were probably fitted to don't count for those.", "check_of_the_search": "Of 139 random reactions that were searched again, with 2.5 times the effort and other random starts, 0 of 263 species and 2 of 32 saddles came out over 4 kJ/mol lower. The largest fall in a barrier was 41 kJ/mol (13%). The reaction enthalpies moved by a mean of 0.1 kJ/mol (0.04%). That leaves out 1 whose repeat hadn't ended.", "products_less_reactants": {"enthalpy_at_298_K_kJ_per_mol": {"ωB97M-V": 396.8, "PBE0-D3(BJ)": 373.6, "r²SCAN-D4": 357.1, "ωB97M(2)": 395.3, "CCSD(T)": 387.2}, "agreement": "The 5 values agree on its sign. They span 40 kJ/mol, or 10% of ωB97M-V's.", "its_parts_kJ_per_mol": {"ωB97M-V electronic energy": 412.1, "spin–orbit shift": 0.0, "PBE0-D3(BJ) zero-point energy": -21.4, "heating to 298 K": 6.0}, "PBE0-D3(BJ)_entropy_at_298_K_J_per_mol_K": 174, "ωB97M-V_Gibbs_energy_at_1_bar_kJ_per_mol": {"298 K": 345, "500 K": 309, "700 K": 275}, "D3(BJ)_dispersion's_part_of_PBE0's_value_kJ_per_mol": 7.4}, "the_broken_bond_in_PBE0-D3(BJ)": {"ligand": "Me", "distances_Å": {"Si–C": 1.871}, "bond_order": 0.83, "relaxed_force_constant_N_per_m": 284, "ligand's_intrinsic_charge_e": -0.33, "ligand's_Bader_charge_e": -0.72, "electronic_energy_to_part_the_unrelaxed_fragments_kJ_per_mol": 426, "their_relaxation_afterwards_kJ_per_mol": {"the rest": -1, "the ligand": -37}}, "ceilings_on_the_rate": {"method": "A rough ceiling, as no path was searched: the equilibrium constant, times the rate at which the two products would rejoin if every collision of hard spheres 5 Å across did so, and at most kT/h. A barrier to rejoining, a change of spin or the need to line up makes the real rate lower, perhaps by powers of ten. It's the forward rate alone, in the high-pressure limit, so a small molecule at a reactor's pressure can be far slower, and a surface far faster. The rates aren't checked against measurements, and an error of 10 kJ/mol changes one 8-fold at 300 °C. The methods share their entropies, whose error can be tenfold too, and isn't in the spread.", "200 °C": {"log10_of_the_rate_per_s": {"ωB97M-V": -24.6, "PBE0-D3(BJ)": -22.1, "r²SCAN-D4": -20.3, "ωB97M(2)": -24.5, "CCSD(T)": -23.6}, "spread_across_methods_in_powers_of_ten": 4.4, "in_ωB97M-V": {"set_by": "the products' parting", "ΔH_kJ_per_mol": 397, "log10_of_the_prefactor_of_exp(−ΔH/RT)_per_s": 19.2}}, "300 °C": {"log10_of_the_rate_per_s": {"ωB97M-V": -17.0, "PBE0-D3(BJ)": -14.9, "r²SCAN-D4": -13.4, "ωB97M(2)": -16.9, "CCSD(T)": -16.2}, "spread_across_methods_in_powers_of_ten": 3.6, "in_ωB97M-V": {"set_by": "the products' parting", "ΔH_kJ_per_mol": 397, "log10_of_the_prefactor_of_exp(−ΔH/RT)_per_s": 19.1}}, "400 °C": {"log10_of_the_rate_per_s": {"ωB97M-V": -11.7, "PBE0-D3(BJ)": -9.9, "r²SCAN-D4": -8.6, "ωB97M(2)": -11.6, "CCSD(T)": -11.0}, "spread_across_methods_in_powers_of_ten": 3.1, "in_ωB97M-V": {"set_by": "the products' parting", "ΔH_kJ_per_mol": 396, "log10_of_the_prefactor_of_exp(−ΔH/RT)_per_s": 19.0}}}, "species": [{"species": "SiMe2(NH2)2", "name": "diaminodimethylsilane", "formula": "C2H10N2Si", "spin": "singlet", "starts_relaxed": {"by the learned potential": 32, "by DFT, until clearly higher": 2}, "in_PBE0-D3(BJ)": {"bonds_to_the_centre": [{"ligand": "Me", "count": 2, "distances_Å": {"Si–C": 1.871}, "bond_order": 0.83, "relaxed_force_constant_N_per_m": 284, "ligand's_intrinsic_charge_e": -0.33}, {"ligand": "NH2", "count": 2, "distances_Å": {"Si–N": 1.721}, "bond_order": 0.87, "relaxed_force_constant_N_per_m": 386, "ligand's_intrinsic_charge_e": -0.38}], "angles_degrees": {"C–Si–C": [109], "C–Si–N": [105, 116], "N–Si–N": [105]}, "centre's_charge_e": {"intrinsic": 1.41, "Bader": 3.02}, "dipole_moment_D": 0.11, "highest_filled_level_eV": -6.94, "orbital_gap_eV": 6.63, "zero_point_energy_kJ_per_mol": 331.4, "entropy_at_298_K_J_per_mol_K": 369, "strongest_harmonic_infrared_bands_[cm⁻¹,km/mol]": [[360, 153], [417, 125], [902, 160], [932, 202], [1575, 128]], "atoms_Å": "Si 0.000 0.000 0.000; C 1.528 -0.934 0.542; H 2.267 -0.978 -0.262; H 2.001 -0.463 1.408; H 1.275 -1.958 0.823; C -1.276 -0.078 1.367; H -0.861 0.300 2.304; H -1.610 -1.104 1.546; H -2.153 0.523 1.119; N 0.555 1.571 -0.431; H -0.087 2.260 -0.784; H 1.316 2.002 0.067; N -0.798 -0.599 -1.402; H -0.320 -0.632 -2.287; H -1.484 -1.331 -1.331"}}, {"species": "SiMe(NH2)2", "name": "diamido(methyl)silicon", "formula": "CH7N2Si", "spin": "doublet", "⟨S²⟩_in_ωB97M-V": 0.752, "starts_relaxed": {"by the learned potential": 32, "by DFT, until clearly higher": 1}, "in_PBE0-D3(BJ)": {"bonds_to_the_centre": [{"ligand": "Me", "count": 1, "distances_Å": {"Si–C": 1.878}, "bond_order": 0.89, "relaxed_force_constant_N_per_m": 260, "ligand's_intrinsic_charge_e": -0.3}, {"ligand": "NH2", "count": 2, "distances_Å": {"Si–N": 1.728}, "bond_order": 0.95, "relaxed_force_constant_N_per_m": 371, "ligand's_intrinsic_charge_e": -0.35}], "angles_degrees": {"C–Si–N": [106, 115], "N–Si–N": [106]}, "centre's_charge_e": {"intrinsic": 1.02, "Bader": 2.25}, "centre's_intrinsic_spin_population": 0.74, "dipole_moment_D": 0.94, "highest_filled_level_eV": -4.75, "orbital_gap_eV": 3.48, "zero_point_energy_kJ_per_mol": 231.8, "entropy_at_298_K_J_per_mol_K": 349, "strongest_harmonic_infrared_bands_[cm⁻¹,km/mol]": [[122, 57], [454, 154], [863, 96], [905, 135], [1559, 61]], "atoms_Å": "Si 0.000 0.000 0.000; C 1.427 -0.981 0.725; H 2.060 -0.326 1.332; H 1.067 -1.802 1.348; H 2.038 -1.407 -0.072; N -0.814 0.720 1.343; H -0.873 0.212 2.211; H -1.655 1.252 1.189; N 0.470 1.309 -1.010; H 0.488 1.243 -2.011; H 0.461 2.261 -0.681"}}, {"species": "Me", "name": "methyl radical", "formula": "CH3", "smiles": "[CH3]", "spin": "doublet", "⟨S²⟩_in_ωB97M-V": 0.753}], "run_times": ["search over shapes, conformers and spins, with the learned potential OrbMol-v2, 3 runs (4 to 15 atoms): 14 to 73 s each on 4 vCPUs (AMD EPYC).", "PBE0-D3(BJ) relaxations and vibrations, in the DFT code, 3 runs (4 to 15 atoms): 14 to 105 s each on 4 vCPUs (AMD EPYC, Intel Xeon).", "single points in four functionals, with PBE0's charges and bond orders, in the DFT code, 3 runs (4 to 15 atoms): 15 to 81 s each on 4 vCPUs (AMD EPYC).", "CCSD(T) in a triple-zeta basis, and MP2 in a quadruple-zeta one, in the DFT code (15 atoms): 43 s on 16 vCPUs (AMD EPYC).", "CCSD(T) in a triple-zeta basis, and MP2 in a quadruple-zeta one, in the DFT code (11 atoms): 98 s on 8 vCPUs (AMD EPYC).", "CCSD(T) in a triple-zeta basis, and MP2 in a quadruple-zeta one, in the DFT code (4 atoms): 4 s on 4 vCPUs (AMD EPYC).", "PBE0-D3(BJ) single points of the two unrelaxed fragments, in the DFT code (11 atoms): 6 s on 4 vCPUs (AMD EPYC)."]}